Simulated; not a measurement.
{"formula": "SrCa2CdF8", "space_group": "Pmmm", "property": "effective masses", "method": {"name": "r²SCAN without spin–orbit coupling or phonons, as the bare bands' conductivity masses, averaged over each edge's carriers at 300 K", "program": "The DFT code and BoltzTraP2 26.3.1", "known_error": "We have no test on bands as narrow as its holes', whose masses depend strongly on the functional, and whose real carriers often hop as small polarons, while in our tests the electrons' masses of 12 semiconductors were 8% off HSE06's."}, "notes": ["A carrier's mass is the harmonic mean over directions.", "The distance to the next band is the least at one k-point, among the states within 0.1 eV of the edge.", "Coordinates of k are in the reciprocal axes of the conventional cell.", "The remaining notes are on the crystal's structure and ground state.", "The gap of a halide in r²SCAN is typically 25 to 35% too narrow, by our tests."], "structure": {"cell": {"a": 3.911, "b": 5.527, "c": 7.769}, "sites": [["Sr", "1a", 0, 0, 0], ["Ca", "2t", 0.5, 0.5, 0.2571], ["Cd", "1c", 0, 0, 0.5], ["F", "2o", 0.5, 0.265, 0], ["F", "2p", 0.5, 0.2462, 0.5], ["F", "4u", 0, 0.256, 0.2614]], "relaxed_in": "r²SCAN", "starting_structure": "a calculated one from the Alexandria database"}, "values": {"electron_mass_mₑ": 0.68, "electron_masses_by_direction_mₑ": {"along a": 0.62, "along b": 0.64, "along c": 0.8}, "electron_density_of_states_mass_mₑ": 0.67, "effective_density_of_conduction_states_at_300_K_per_cm3": 1.4e+19, "conduction_bottom_at": "Γ", "distance_to_the_next_conduction_band_eV": 2.6, "hole_mass_mₑ": 6.0, "hole_masses_by_direction_mₑ": {"along b": 3.9, "along a": 5.3, "along c": 19}, "hole_density_of_states_mass_mₑ": 7.6, "effective_density_of_valence_states_at_300_K_per_cm3": 5.2e+20, "valence_top_at": "zone-boundary point k = (0.5, 0.5, 0)", "distance_to_the_next_valence_band_eV": 0.0}, "ground_state": {"method": "r²SCAN", "program": "dft", "energy_above_hull_meV_per_atom": 13, "magnetic_order": "none"}, "run_times": {"this_property": ["r²SCAN single point with band energies (12 atoms, 48 k-points, bands at 69 k-points): 18 s on 4 vCPUs (Intel Xeon).", "r²SCAN single point with band energies, 4 runs (12 atoms, 48 k-points): from 6 s (bands at 257 k-points) to 11 s (bands at 283 k-points) on 16 vCPUs (Intel Xeon), summing to 35 s.", "BoltzTraP2, band interpolation and Boltzmann transport (12 atoms, 7 bands, 573 irreducible k-points): 8 s on 4 vCPUs (Intel Xeon).", "Together these used 11 vCPU-minutes."]}}